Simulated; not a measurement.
{"formula": "KBiP2S6", "space_group": "P2_1", "property": "Seebeck coefficient against doping and temperature", "of": {"carriers": "electrons"}, "method": {"name": "Boltzmann equation at a constant relaxation time, on HSE06's bands with spin–orbit coupling, as our own script fitted them to its levels and r²SCAN's", "program": "The DFT code and BoltzTraP2 26.3.1", "known_error": "In our only tests with gaps over 1 eV in r²SCAN, on three oxides and TiCoSb, whose gaps reach 2.2 eV, it fell short of all 14 measured coefficients, typically by a third. Our checks add no k-points between the lines that a note describes, so a value can occasionally be off by several times what they show, above all where many bands cross near an edge, as in a supercell."}, "notes": ["Each mass is that of one parabolic band with as many electrons and the same conductivity or Seebeck coefficient.", "While one sign of carrier conducts, the coefficient depends on how the relaxation time changes with energy, and not on its length. The second set of values has scattering in proportion to the density of states, which in doped crystals missed measurements by more, nearly always falling short, and sometimes had the wrong sign.", "The highest power factor is sought among the dopings of 10¹⁷ to 10²¹ per cm³ that give the coefficient the carriers' own sign, and leave the Fermi level within 0.5 eV of the gap.", "Doping only moves the Fermi level in the static crystal's bands, which is crude at 10²¹ per cm³. Phonon drag and polarons are left out, and whether the crystal can be so doped or so heated isn't calculated.", "The remaining notes are on the crystal's structure and ground state.", "Without spin–orbit coupling, the gap in r²SCAN of a compound of Pb, Bi or Po can be far wider than the real one, as it is in PbTe and Bi₂Te₃.", "With spin–orbit coupling a gap in r²SCAN is usually too narrow, so it needn't be nearer the real one than the gap without."], "caution": "Some of these results are doubtful; see the notes after them.", "values": {"net_doping_per_cm3": [1e+18, 1e+19, 1e+20, 1e+21], "seebeck_coefficient_microvolt_per_K": {"300 K": [-646, -447, -250, -63], "600 K": [-698, -500, -301, -98], "900 K": [-723, -524, -325, -122]}, "seebeck_coefficient_with_scattering_by_density_of_states_microvolt_per_K": {"300 K": [-638, -440, -243, -42], "600 K": [-681, -482, -283, -79], "900 K": [-707, -508, -309, -108]}, "seebeck_coefficient_by_axis_microvolt_per_K": {"best conducting": {"300 K": [-652, -454, -255, -65], "600 K": [-701, -503, -304, -101], "900 K": [-723, -525, -326, -120]}, "second": {"300 K": [-651, -453, -257, -64], "600 K": [-701, -502, -303, -95], "900 K": [-726, -527, -328, -126]}, "third": {"300 K": [-572, -373, -172, -21], "600 K": [-632, -433, -236, -67], "900 K": [-677, -478, -281, null]}}, "conductivity_over_relaxation_time_1e18_per_ohm_m_s": {"300 K": [0.0076, 0.076, 0.76, 7.7], "600 K": [0.0073, 0.073, 0.73, 6.6], "900 K": [0.0065, 0.065, 0.64, 5.6]}, "conductivity_over_relaxation_time_by_axis_1e18_per_ohm_m_s": {"best conducting": {"300 K": [0.014, 0.14, 1.4, 15], "600 K": [0.014, 0.14, 1.4, 13], "900 K": [0.013, 0.13, 1.2, 11]}, "second": {"300 K": [0.007, 0.07, 0.7, 7.8], "600 K": [0.0069, 0.069, 0.69, 6.4], "900 K": [0.0062, 0.062, 0.62, 5.4]}, "third": {"300 K": [0.0018, 0.018, 0.15, 0.48], "600 K": [0.00095, 0.0094, 0.087, 0.46], "900 K": [0.00065, 0.0064, 0.061, null]}}, "fermi_level_above_the_conduction_band_bottom_eV": {"300 K": [-0.13, -0.07, -0.01, 0.11], "600 K": [-0.31, -0.19, -0.07, 0.1], "900 K": [-0.51, -0.33, -0.15, 0.08]}, "conductivity_mass_in_electron_masses": {"300 K": [3.7, 3.7, 3.7, 3.7], "600 K": [3.9, 3.9, 3.9, 4.3], "900 K": [4.4, 4.4, 4.4, 5.0]}, "seebeck_mass_in_electron_masses": {"300 K": [3.2, 3.2, 3.2, 2.2], "600 K": [2.4, 2.4, 2.4, 1.8], "900 K": [2.0, 2.0, 1.9, 1.5]}, "highest_power_factor_over_relaxation_time_1e10_W_per_m_K2_s": {"300 K": 5.7, "600 K": 9.2, "900 K": 10}, "doping_at_that_power_factor_per_cm3": {"300 K": 3e+20, "600 K": 4e+20, "900 K": 5e+20}, "seebeck_coefficient_at_that_power_factor_microvolt_per_K": {"300 K": -166, "600 K": -180, "900 K": -190}, "gap_of_these_bands_eV": 2.32}, "structure": {"cell": {"a": 6.689, "b": 7.558, "c": 9.932, "beta": 92.1}, "sites": [["K", "2a", 0.1976, 0, 0.0026], ["Bi", "2a", 0.2929, 0.7396, 0.4847], ["P", "2a", 0.1873, 0.2886, 0.328], ["P", "2a", 0.2982, 0.511, 0.201], ["S", "2a", 0.0738, 0.7029, 0.7523], ["S", "2a", 0.0905, 0.702, 0.2289], ["S", "2a", 0.155, 0.4019, 0.5153], ["S", "2a", 0.3272, 0.4268, 0.0154], ["S", "2a", 0.4071, 0.0998, 0.3288], ["S", "2a", 0.4489, 0.0887, 0.6903]], "relaxed_in": "r²SCAN", "starting_structure": "a measured one from the Crystallography Open Database"}, "ground_state": {"method": "r²SCAN", "program": "dft", "energy_above_hull_meV_per_atom": 0, "magnetic_order": "none"}, "notes_on_the_results": {"notes": ["The bands are r²SCAN's, corrected by a fit to HSE06's own levels at 35 k-points. Near the edges the fit misses a point that is left out of it by about 5 meV, on average.", "The bands have a gap of 2.32 eV, against a gap of 1.83 eV in r²SCAN with spin–orbit coupling.", "Within 0.3 eV of their bottom, the conduction bands have minima at a point near k = (0.2, 0, 0.39) (2 valleys, in one spin–orbit branch). Here k is in the reciprocal axes of the conventional cell. Valleys with a barrier of under 15 meV between them count as one. Where the coupling parts the spins, a valley that is named for a point may lie beside it. Where two bands cross, the interpolation can make the crossing look like a valley.", "The sums count the calculated bands' states within 1.2 eV of the band edges, with BoltzTraP2's limit on the Fermi function's argument (fd._FD_XMAX) set to 60. For the second set, our script finds the mean squared velocity at each energy in bins of 0.005 meV, on up to eight randomly shifted k-meshes.", "BoltzTraP2 interpolated the bands from 755 k-points that symmetry leaves distinct, and misses further points near the edges by about 1 meV. The crystal's lattice planes lie up to 9.9 Å apart, so each k-point near a band edge was put on a line of 16 across the zone, at right angles to those planes. As a check, the sums were repeated with lines of half as many, and with a Fourier series that is smoother from one line to the next, each time with other random shifts. That changes the given tables of Seebeck coefficients and conductivities by 5% or less, with a coefficient's size taken as at least 86 μV/K and at most 500. Any that it changes by over 5%, or doesn't give, is null, as is an axis's coefficient wherever its conductivity is. So is any mass or power factor that rests on one, or itself changes by over 10%, or whose best doping isn't settled.", "The values without an axis are for grains of all orientations side by side. In so low a symmetry the axes are the conductivity's principal ones, which are found anew at each doping and temperature. It can conduct under 5% as well along the third as it does at best, so the coefficient there is of little use."]}, "run_times": {"this_property": ["r²SCAN+SOC single point with band energies, 6 runs (20 atoms, 24 k-points): from 27 s (bands at 5 k-points) to 2.7 min (bands at 81 k-points) on 16 vCPUs (AMD EPYC), summing to 7.1 min.", "Gaussian-process model of a hybrid's correction to the bands, 3 runs: 2 to 3 s each on 4 vCPUs (AMD EPYC), summing to 7 s.", "HSE06+SOC single point with band energies, 2 runs (20 atoms, 8 k-points, light settings): 2.3 min (bands at 12 k-points) and 3.5 min (bands at 18 k-points) on 32 vCPUs (AMD EPYC).", "r²SCAN+SOC single point with band energies, 6 runs (20 atoms, 24 k-points): from 2.3 min to 4.0 min (both of those: bands at 97 k-points) on 16 vCPUs (Intel Xeon), summing to 18 min.", "BoltzTraP2, band interpolation and Boltzmann transport, 3 runs (20 atoms, 30 bands): from 15 s (383 irreducible k-points) to 26 s (755 irreducible k-points) on 4 vCPUs (AMD EPYC), summing to 60 s.", "BoltzTraP2, band interpolation and search for valleys (20 atoms, 30 bands, 180 irreducible k-points): 3 s on 4 vCPUs (AMD EPYC).", "Together these used 9.8 vCPU-hours."]}}